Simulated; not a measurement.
{"formula": "BaCO3", "space_group": "Pmmn", "property": "point defect", "of": {"defect": "K on Ba's site"}, "method": {"name": "r²SCAN supercell at one k-point, searched from several starting structures in PBEsol, relaxed in VASP, given its energies by single points in our DFT code, corrected for its size, and set against HSE06's band edges", "program": "VASP 6.6.1 for the supercells' structures, with our DFT code for their energies, our DFT code for the band edges and the permittivity, and pydefect 0.10.1 for the correction", "known_error": "Twenty-four acceptors' levels were 0.26 eV from measured ones on average, and mostly too deep, and localised holes were up to 0.8 eV too deep; formation energies were 0.5 eV off for Schottky and Frenkel pairs, nearly all in halides, and a like calculation of neutral oxygen vacancies was 0.8 eV off. All those tests but the oxygen vacancies' had VASP's energies for the supercells, and not our DFT code's. The cells weren't relaxed again in our DFT code, which would usually change the energies only slightly. A capture's relaxation and emission peak are more sensitive to that."}, "notes": ["Charges from +1 to −1 were calculated, in a supercell of 80 atoms whose images lie 10.8 Å apart. There, at one mean-value k-point, away from Γ, VASP relaxed eight defect structures with PBEsol, and then, with r²SCAN, the best at each charge that the defect held. A relaxation stops, often at its first step in the second functional, once it is predicted to gain under 4 meV more in the first or 8 meV in the second, and that gain is counted. One that runs out of steps may have up to 50 meV left. The size correction (after Kumagai and Oba) uses a static permittivity of 10.7 to 15.8 by axis.", "The remaining notes are on the crystal's structure and ground state.", "The gap in r²SCAN is typically 20 to 30% too narrow, by our tests."], "caution": "Some of these results are doubtful; see the notes after them.", "structure": {"origin_choice": 2, "cell": {"a": 5.188, "b": 5.539, "c": 4.627}, "sites": [["Ba", "2a", 0.25, 0.25, 0.1226], ["C", "2b", 0.25, 0.75, 0.4952], ["O", "2b", 0.25, 0.75, 0.216], ["O", "4e", 0.25, 0.5486, 0.6342]], "relaxed_in": "r²SCAN", "starting_structure": "a calculated one from the Materials Cloud three-dimensional crystals database, as copied in the data set Massive Atomic Diversity"}, "values": {"host_band_gap_eV": 6.47, "stable_charges": [0, -1], "further_charges_may_be_stable": true, "transition_levels": [{"charges": "0/-1", "above_valence_band_eV": 1.31, "below_conduction_band_eV": 5.17, "kind": "hole localised at the defect"}], "formation_energy_with_fermi_level_at_valence_band_top_eV": {"0": 0.79, "-1": 2.1}, "formation_energy_with_fermi_level_in_mid_gap_eV": -1.14, "growth_for_these_energies": {"favours_the_defect": "most", "chemical_potentials_from_elements_at_0_K_eV": {"K": -2.98, "Ba": -6.49}, "in_equilibrium_with": ["O₂ gas at 1000 K and 1 bar", "solid K₂C₂O₅ from our own calculations"]}, "unpaired_electrons": {"0": 1, "-1": 0}, "capture_of_a_carrier": {"charge_before": 0, "captures": "electron", "zero_phonon_line_eV": 5.17, "relaxation_energy_eV": 1.22, "mean_phonon_energy_meV": 82, "huang_rhys_factor": null, "classical_barrier_to_nonradiative_capture_eV": 3.17, "emission_peak_if_radiative_eV": 3.94, "emission_width_at_300_K_eV": 0.78}}, "ground_state": {"method": "r²SCAN", "program": "our DFT code", "energy_above_hull_meV_per_atom": 47, "magnetic_order": "none"}, "notes_on_the_results": {"notes": ["Aligned by the mean electrostatic potential, HSE06's valence-band top lies 0.89 eV below r²SCAN's, and its conduction-band bottom 0.40 eV above r²SCAN's, whose gap is 5.19 eV with the supercell's settings. Unless it is said below, a deep level stays put while those edges move, so its depth changes by that edge's shift.", "The formation energies and levels are from single points in our DFT code with r²SCAN, at the same k-point, on the structures that VASP relaxed: the perfect cell's and the defect's at a charge of −1, and also as the trapped hole distorts it. The elements' energies are our DFT code's too, as the chemical potentials are. The structures, the spins, the orbitals that decide which states count and the relaxation that follows a capture are VASP's. So are r²SCAN's own gap and band edges above, and the energy by which the perfect crystal traps a carrier, which therefore compares only roughly with the energies here.", "At the level (0/−1) the hole is localised on and around one O (one with 3 Ba, 1 C and 1 K neighbours). Its energy is taken from the orbital that it empties, in the distorted cell with that orbital filled, since r²SCAN would spread it out, and moves with the valence-band top from r²SCAN to HSE06. It isn't known whether the defect can turn positive, since no starting structure put a second hole into the first one's distortion.", "At a charge of −1, it has 12 O at 2.82 to 3.14 Å and 4 C at 3.15 to 3.27 Å, where Ba had 12 O at 2.80 to 3.04 Å and 4 C at 3.14 to 3.26 Å. At a charge of 0 the defect has the localised hole. 44% of its orbital is on one O, with 49% in all on two more O nearby. The first O's bond to C, of 1.29 Å, hardly changes, its 3 bonds to Ba, of 2.76 to 3.02 Å, lengthen by between 0.08 and 0.14 Å, and its bond to K, of 2.90 Å, lengthens by 0.13 Å.", "At a charge of 0 the defect can capture an electron from the conduction-band bottom, which frees 5.17 eV. The atoms then move, by 3.8 amu^½ Å in mass-weighted distance, and give 1.22 eV to phonons, so the emission peaks at 3.94 eV. Of that relaxation, 0.47 eV is the correction for the cell's size, mostly for the ions' polarisation beyond it. The motion and its forces are only those within the cell. By the forces that set off that motion, the phonons' mean energy is 82 meV, and so the Huang–Rhys factor is 15. That makes the band 0.74 eV wide at half its height in the cold, and 0.78 eV at 300 K. The two states' parabolas cross 3.2 eV up, which is the classical barrier to capture without light. Any error in HSE06's gap passes into these energies. Stiff modes rule the phonons' mean energy, and far softer ones the atoms' motion, so that Huang–Rhys factor can't be trusted. The electron is taken from its band's edge, though by this method it first traps itself in this crystal, by 1.50 eV, which would lower the zero-phonon line by as much. In our tests in GaN, this method's emission peaks were 0.15 to 0.9 eV too low.", "By this method a hole also traps itself in the perfect crystal, by 0.76 eV, so no more than the rest of its depth binds it to the defect.", "O₂ is taken as no richer than at 1000 K and 1 bar, and all else is at 0 K. With the Fermi level less than 4.37 eV below the conduction-band bottom its energy is below zero, so it would form until it had pushed the Fermi level back.", "Only the nearest neighbours are listed, so longer bonds may be left out. HSE06 often makes so wide a gap too narrow, by a few tenths of an eV or, in the widest, by over 2 eV, so levels may lie further from one edge or both than is given, and one just inside the true gap may be missed. The edges' error also passes into the formation energies of charged states, and of those with a shallow or localised carrier.", "The remaining notes are on the crystal's structure and ground state.", "The crystal lies 47 meV per atom above another structure of this formula, a measured one (COD 9013804) in space group Pnma."]}, "run_times": {"this_property": ["Our DFT code, r²SCAN single point (10 atoms, 72 k-points): 6 s on 4 vCPUs (AMD EPYC).", "Our DFT code, HSE06 single point with band energies (10 atoms, 36 k-points, bands at 4 k-points): 25 s on 16 vCPUs (AMD EPYC).", "Our DFT code, r²SCAN single point with band energies (10 atoms, 192 k-points, bands at 4 k-points): 10 s on 4 vCPUs (AMD EPYC).", "Our DFT code, r²SCAN DFPT Γ-point phonons, permittivity and Born charges with their ground state (10 atoms, 72 k-points, further k-points of its own for the field's response): 20 s on 16 vCPUs (AMD EPYC).", "pydefect, finite-size charge corrections, 17 runs: 2 to 4 s each on 4 vCPUs (AMD EPYC), summing to 48 s.", "Our DFT code, r²SCAN single point, 3 runs (80 atoms, 1 k-point): from 26 s to 46 s (charged cell) on 4 vCPUs (Intel Xeon), summing to 1.9 min.", "Our DFT code, r²SCAN single point with band energies (10 atoms, 192 k-points, bands at 18 k-points): 17 s on 4 vCPUs (Intel Xeon).", "Its runs, timed or not, include those on the perfect crystal, and any on an element, but not those behind its hull of competing phases."]}}